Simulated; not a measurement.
{"formula": "Si2(CN2)N2", "space_group": "Aea2", "property": "point defect", "of": {"defect": "W on C's site"}, "method": {"name": "DD-RSH-CAM supercell at one k-point, with the atoms relaxed from where r²SCAN left them after a search in PBEsol, and corrected for its size", "program": "VASP 6.6.1, with our DFT code for the band gap and the permittivities, and pydefect 0.10.1 for the correction", "known_error": "Only four levels of V to Ni in semiconductors were checked, which were 0.5 eV from measured ones on average and up to 1.2; those tests had no relaxation in the hybrid and no 4d or 5d guest. This method failed a later check on impurities of many sorts, though it would have passed without the cases in Ge. It missed 6 of 24 measured levels, and we allowed at most a fifth. With each missed one put at a band edge, it was off by 19% of the gap on average, and a guess of mid-gap by 28%. That leaves out 82 more, which it hadn't settled or hadn't been run for. Of the 17 in hosts other than Ge it missed 3, and was off by 14%, against that guess's 25%."}, "notes": ["Charges from +2 to −4 were calculated, in a supercell of 84 atoms whose images lie 10.9 Å apart. There, at one mean-value k-point, away from Γ, VASP relaxed 28 defect structures with PBEsol, and then, with r²SCAN, the best at each charge that the defect held. A relaxation stops, often at its first step in the second functional, once it is predicted to gain under 4 meV more in the first or 8 meV in the second, and that gain is counted. One that runs out of steps may have up to 50 meV left. The size correction (after Kumagai and Oba) uses a static permittivity of 4.9 to 8.8 by axis.", "Each charge's spin was chosen at a k-point that splits degenerate levels, and in PBEsol unless another came close there, so a higher one may be the true one. Only the nearest neighbours are listed, so longer bonds may be left out.", "Spin–orbit coupling is left out, though it is strong in the 5d shell of W, so any level or spin that involves that shell is less sure.", "The remaining notes are on the crystal's structure and ground state.", "The gap in r²SCAN is typically 20 to 30% too narrow, by our tests."], "caution": "Some of these results are doubtful; see the notes after them.", "structure": {"cell": {"a": 5.469, "b": 13.925, "c": 4.85}, "sites": [["Si", "8b", 0.0971, 0.2023, 0], ["C", "4a", 0, 0, 0.0489], ["N", "8b", 0.0286, 0.0856, 0.0551], ["N", "8b", 0.1257, 0.2281, 0.6543]], "relaxed_in": "r²SCAN", "starting_structure": "a calculated one from the Materials Project"}, "values": {"stable_charges": null, "transition_levels": null}, "ground_state": {"method": "r²SCAN", "program": "our DFT code", "energy_above_hull_meV_per_atom": 85, "magnetic_order": "none"}, "notes_on_the_results": {"notes": ["The defect's levels aren't settled, since at a charge of 0 a run didn't finish or didn't settle. The study goes on without counting those runs of the defect, so none of the numbers below is settled.", "VASP then relaxed the perfect cell and seven of the defect's structures in DD-RSH-CAM, on the same lattice. The perfect cell's atoms moved by up to 0.06 Å, which gained 0.23 eV, and the defect's structures were given the same moves beforehand. The valence-band top is the perfect cell's highest level, moved by r²SCAN's step from its k-point to the true top. The gap of 7.46 eV is DD-RSH-CAM's by our DFT code on r²SCAN's structure, plus the 0.02 eV by which relaxing widened it at the cell's k-point. DD-RSH-CAM's share of exact exchange falls from 100% at short range to 30% at long range, which is the inverse of the crystal's electronic permittivity, and is half way between at 0.4 Å.", "As the Fermi level rises through the gap, the defect's charge goes from +2 to +1, then −1, then −2, then −3, then −4. (+2/+1) lies 2.34 eV above the valence-band top and 5.13 eV below the conduction-band bottom. (+1/−1) lies 3.63 eV above the valence-band top and 3.83 eV below the conduction-band bottom. It takes more than one electron at once (negative U), and there the charge 0 lies 0.13 eV higher. (−1/−2) lies 5.39 eV above the valence-band top and 2.08 eV below the conduction-band bottom. (−2/−3) lies 5.63 eV above the valence-band top and 1.84 eV below the conduction-band bottom. (−3/−4) lies 6.86 eV above the valence-band top and 0.60 eV below the conduction-band bottom.", "Counting from the valence-band top, the study from r²SCAN's energies, in HSE06's gap of 5.8 eV, has (+2/+1) at 1.78 eV; (+1/0) at 2.52 eV; (0/−1) at 2.87 eV; (−1/−2) at 3.98 eV; (−2/−3) at 4.86 eV; (−3/−4) at 5.44 eV. That puts (+2/+1) 3.99 eV, (+1/0) 3.25 eV, (0/−1) 2.90 eV, (−1/−2) 1.79 eV, (−2/−3) 0.91 eV and (−3/−4) 0.33 eV below HSE06's conduction-band bottom.", "At a charge of +2, it has 2 N at 1.74 Å, where C had 2 N at 1.19 Å, and lies 1.2 Å off the site, and 2 N atoms have moved 0.7 to 0.9 Å towards the defect's site. At a charge of +1, with one unpaired electron and 83% of the atoms' spin on one W, it has 2 N at 1.74 Å, where C had 2 N at 1.19 Å, and lies 1.2 Å off the site. At a charge of −1, with one unpaired electron and 84% of the atoms' spin on one W, it has 3 N at 1.78 to 2.13 Å and 1 C at 2.08 Å, where C had 2 N at 1.19 Å, and lies 1.1 Å off the site. At a charge of −2, it has 2 N at 1.75 Å, where C had 2 N at 1.19 Å, and lies 1.3 Å off the site. At a charge of −3, with one unpaired electron and 77% of the atoms' spin on one W, it has 2 N at 1.78 Å and 1 C at 2.15 Å, where C had 2 N at 1.19 Å, and lies 1.2 Å off the site, and 2 C atoms have moved 0.7 Å towards the defect's site.", "The defect's own relaxation in DD-RSH-CAM gained 0.16 eV at +2, 0.15 eV at +1, 0.21 eV at 0, 0.22 eV at −1, 0.13 eV at −2, 0.11 eV at −3 and 0.19 eV at −4.", "At a charge of 0 the defect can capture a hole from the valence-band top, which frees 3.77 eV. Its luminescence isn't settled, since its levels aren't, so these numbers are only for information. The atoms then move, by 3.6 amu^½ Å in mass-weighted distance, and give 2.12 eV to phonons, so the emission peaks at 1.65 eV. Of that relaxation, 0.27 eV is the correction for the cell's size, mostly for the ions' polarisation beyond it. The motion and its forces are only those within the cell. By the forces that set off that motion, the phonons' mean energy is 61 meV, and so the Huang–Rhys factor is 35. That makes the band 0.85 eV wide at half its height in the cold, and 0.93 eV at 300 K. The two states' parabolas cross 0.32 eV up, which is the classical barrier to capture without light. Any error in DD-RSH-CAM's gap passes into these energies. This capture is at the level (+1/0), 3.77 eV above the valence-band top and 3.69 eV below the conduction-band bottom. That isn't among the levels above, since the state at a charge of 0 misses being stable by 0.13 eV where it comes nearest. In that state, it has 3 N at 1.74 to 2.11 Å, where C had 2 N at 1.19 Å, and lies 1.3 Å off the site.", "At a charge of 0 at least one starting structure didn't settle, or rearranged the whole cell, and is left out. Where W has a partly filled d or f shell, its levels are less sure, since its starting structures and spins come from semilocal functionals, and a hybrid too can misplace such a shell.", "No functional gave this defect settled charges or levels, so there are none to compare.", "Across a series of dopants on C's site in this crystal, r²SCAN, HSE06 and DD-RSH-CAM only partly agree on the trend of the levels that all three give as values. Among 9 dopants, 21 pairs of those levels have the same charges and lie at least 5% of the gap apart in some functional, and all three put 16 of these pairs in the same order. That leaves out any level that one of them doesn't settle, on which they may agree less. On whether a dopant can turn positive, negative, both or neither anywhere in the gap, they agree for 4 of the 6 whose stable charges all three give."]}, "run_times": {"this_property": ["Our DFT code, r²SCAN DFPT permittivity and Born charges with their ground state (14 atoms, 75 k-points, further k-points of its own for the field's response): 8 s on 16 vCPUs (AMD EPYC).", "Our DFT code, RPA@r²SCAN dielectric matrix at one q-point with its ground state (14 atoms, 6 k-points, 770 empty bands, 150 eV screening cutoff): 28 s on 16 vCPUs (AMD EPYC).", "Our DFT code, DD-RSH-CAM single point (14 atoms, 36 k-points): 24 s on 16 vCPUs (AMD EPYC).", "Our DFT code, DD-RSH-CAM's screened stand-in single point with band energies (14 atoms, 36 k-points, bands at 5 k-points): 42 s on 16 vCPUs (AMD EPYC).", "Our DFT code, r²SCAN single point (14 atoms, 75 k-points): 8 s on 4 vCPUs (AMD EPYC).", "Our DFT code, HSE06 single point with band energies (14 atoms, 36 k-points, bands at 5 k-points): 26 s on 16 vCPUs (AMD EPYC).", "Our DFT code, r²SCAN single point with band energies (14 atoms, 144 k-points, bands at 4 k-points): 12 s on 4 vCPUs (AMD EPYC).", "Our DFT code, r²SCAN DFPT Γ-point phonons, permittivity and Born charges with their ground state (14 atoms, 75 k-points, further k-points of its own for the field's response): 12 s on 16 vCPUs (AMD EPYC).", "pydefect, finite-size charge corrections, 37 runs: 1 to 3 s each on 4 vCPUs (AMD EPYC), summing to 84 s.", "Its runs, timed or not, include those on the perfect crystal, and the semilocal search for the defect's structures."]}}